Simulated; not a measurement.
{"formula": "La3Nb0.5Sb0.5O7", "space_group": "Cmcm", "property": "random alloy", "of": {"alloy": "La3Nb1-xSbxO7", "x": 0.5}, "method": {"name": "r²SCAN on a special quasirandom cell of 110 atoms, at 0 K and without the entropy of mixing; the gap is HSE06's without spin–orbit coupling, self-consistent on one k-point, plus what a dense mesh adds in the end members, and with degenerate band edges averaged", "program": "The DFT code, and icet 4.0 for the arrangement"}, "notes": ["In our tests two codes' mixing energies differed by up to 1.3 meV per atom, which here would be 0.06 eV in the interaction parameter.", "The cell has only 10 shared sites, so it is a rough stand-in for a random alloy.", "The distances are means over each shared site's 6 nearest atoms in the structure that is given, and leave out any bond that the cell has formed since.", "Coordinates of k are in the reciprocal axes of the conventional cell."], "caution": "Some of these results are doubtful; see the notes after them.", "values": {"band_gap_eV": 4.59, "band_gap_with_spin_orbit_eV": 4.59, "gap_type": null, "bowing_at_this_x_eV": null, "end_members_gaps_in_this_structure_eV": {"La3NbO7": 4.35, "La3SbO7": 4.62}, "mixing_energy_meV_per_atom": -0.5, "interaction_parameter_eV_per_shared_site": -0.024, "formation_energy_eV_per_atom": -3.367, "density_g_per_cm3": 6.38, "volume_Å3_per_atom": 15.05, "volume_above_vegards_law_percent": 0.3, "mean_lengths_of_the_given_structures_bonds_Å": {"Nb–O": 2.0, "Sb–O": 2.0}}, "structure": {"cell": {"a": 11.182, "b": 7.62, "c": 7.769}, "sites": [["La", "4a", 0, 0, 0], ["La", "8g", 0.2269, 0.298, 0.25], [{"Nb": 0.5, "Sb": 0.5}, "4b", 0, 0.5, 0], ["O", "4c", 0, 0.4299, 0.25], ["O", "8g", 0.1306, 0.0243, 0.25], ["O", "16h", 0.1247, 0.317, 0.5345]], "relaxed_in": "r²SCAN", "starting_structure": "one between the relaxed La3NbO7 and La3SbO7, both begun in the structure of La3NbO7, which is a calculated one from the Materials Project"}, "ground_state": {"method": "r²SCAN", "program": "dft", "energy_above_hull_meV_per_atom": 1}, "notes_on_the_results": {"notes": ["The cell didn't keep the structure that is given, since the atoms of one kind of site moved 0.12 Å together, so its values are those of a distorted form.", "The gap lies 0.1 eV above the line between the end members', which may come from a distortion that they weren't free to make, or from so small a cell's lack of the clusters that would narrow it.", "The conduction bottom has only 38% of its weight at zone-boundary point k = (1, 0, 0), unlike an end member's, so the gap counts as neither direct nor indirect. It may be narrower in a larger cell.", "The bowing has no value, since a band edge is unlike the end members'. Taken as they stand, the gaps would give 1.59 eV.", "That figure is of the gap at zone-boundary point k = (1, 0, 0), which is 4.46 eV in La3NbO7 and 5.51 in La3SbO7.", "By a learned potential, La3NbO7 would distort in this structure and gain 2 meV per atom. Its energy and volume leave that out, while the alloy's cell was free to distort, so the mixing energy may be too low, and the departure from Vegard's law may be the distortion's.", "The structure is the supercell's average, in La3NbO7's symmetry, and the atoms lie up to 0.20 Å from its sites. A learned potential took the relaxation's first steps, and DFT finished it.", "The formation energy is relative to double hcp La, bcc Nb, rhombohedral Sb and O₂ molecules."], "on_the_method": {"known_error": "In our tests on 35 oxides of early transition metals to which it gave over 4 eV, HSE06's gap was always wider than the measured one, mostly an edge of absorption, by 1.0 eV on average."}}, "run_times": {"this_property": ["r²SCAN single point, 2 runs (22 atoms): 13 s (36 k-points, spin-polarised) and 32 s (128 k-points) on 4 vCPUs.", "r²SCAN relaxation (22 atoms, 36 k-points, 5 steps): 5 s on 16 vCPUs (AMD EPYC).", "r²SCAN single point with band energies, 2 runs (22 atoms, 36 k-points): 5 s (bands at 26 k-points) and 7 s (bands at 55 k-points) on 16 vCPUs (AMD EPYC).", "The learned potential PET-MAD, first guess at the structure, which DFT may not use (22 atoms): 12 s on 4 vCPUs (AMD EPYC).", "r²SCAN single point, 4 runs (22 atoms): from 32 s (40 k-points) to 35 s (36 k-points, spin-polarised) on 4 vCPUs (Intel Xeon), summing to 2.2 min.", "r²SCAN relaxation, 2 runs: 6 s (22 atoms, 36 k-points, 5 steps) and 2.5 min (110 atoms, 2×2×2 k-mesh, 6 steps) on 16 vCPUs.", "r²SCAN single point with band energies, 2 runs: 14 s (22 atoms, 36 k-points, bands at 55 k-points) and 56 s (110 atoms, 1 k-point, bands at 6 k-points) on 16 vCPUs (Intel Xeon).", "r²SCAN single point with band energies, 4 runs (22 atoms): from 15 s (5 k-points, bands at 6 k-points) to 24 s (36 k-points, bands at 10 k-points) on 4 vCPUs (Intel Xeon), summing to 76 s.", "The learned potential PET-MAD, relaxations of the shaken end members, with the choice of their supercell (110 atoms): 2.6 min on 4 vCPUs (AMD EPYC).", "HSE06 single point with band energies, 4 runs (22 atoms, bands at 6 k-points): from 19 s (3×3×3 k-mesh) to 61 s (5 k-points) on 16 vCPUs, summing to 2.9 min.", "icet and the learned potential PET-MAD, search for a special quasirandom structure, and its relaxation to start DFT from (110 atoms): 2.2 min on 4 vCPUs (AMD EPYC).", "r²SCAN+SOC single point with band energies, 2 runs (22 atoms, 5 k-points, bands at 6 k-points): 12 to 13 s each on 16 vCPUs (Intel Xeon).", "HSE06 single point with unfolded bands (110 atoms, 1 k-point, bands at 5 k-points): 36 min on 16 vCPUs (AMD EPYC).", "Together these used 12 vCPU-hours.", "Its runs, timed or not, include those on its pure end members."]}}